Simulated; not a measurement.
{"formula": "C10H12Br2CuN4O2", "space_group": "P-1", "property": "lattice thermal conductivity", "of": {"temperature_K": 300}, "method": {"name": "the phonons' Boltzmann equation with three-phonon, four-phonon and isotope scattering but none by spins, and wave-like tunnelling between branches, on forces from r²SCAN+rVV10", "program": "The DFT code, phono3py 4.13 and FourPhonon 1.3, with our own scripts for the force constants", "known_error": "In our tests near 300 K, some in PBEsol, crystals that were too anharmonic for this method or had imaginary modes came out at 0.3 to 4 times the measured value."}, "notes": ["The forces are those of the antiferromagnetic state that was calculated, at 0 K. Heat that the spins carry is left out, and so is their scattering of phonons. That scattering would lower the lattice's part, above all where the spins are disordered. In our test at 300 K, MnF₂, MnO and MnTe, and NiO and Fe₂O₃ with a U, came out at 0.7 to 1.4 times their measured conductivities, but Cr₂O₃ at 3.4 times.", "An element's sites are numbered in the order in which the structure lists them.", "Wavevectors q are in the reciprocal axes of the conventional cell.", "The remaining notes are on the crystal's structure and ground state.", "r²SCAN binds monovalent Cu in halides too weakly against divalent Cu and the metal, by 0.3 to 0.5 eV for each Cu atom in our tests against measurement. So it makes the real CuCl, CuBr and CuI unstable, and halides with less Cu too stable.", "Without a U, the gap in r²SCAN+rVV10 of a compound with moments on an open d shell can be several times too narrow.", "r²SCAN+rVV10 can choose the wrong magnetic order, or give one to a crystal that really has none."], "caution": "Some of these results are doubtful; see the notes after them.", "values": {"conductivity_W_per_m_K": null}, "structure": {"cell": {"a": 3.866, "b": 7.376, "c": 11.442, "alpha": 88.67, "beta": 88.05, "gamma": 81.06}, "sites": [["Cu", "1a", 0, 0, 0], ["C", "2i", 0.0138, 0.4327, 0.7501], ["C", "2i", 0.0396, 0.3295, 0.8526], ["C", "2i", 0.1347, 0.9085, 0.244], ["C", "2i", 0.1709, 0.7972, 0.3454], ["C", "2i", 0.309, 0.762, 0.5447], ["O", "2i", 0.2887, 0.8709, 0.4386], ["N", "2i", 0.0333, 0.843, 0.146], ["N", "2i", 0.0927, 0.6287, 0.3496], ["H", "2i", 0.0814, 0.57, 0.7495], ["H", "2i", 0.0562, 0.7198, 0.5663], ["H", "2i", 0.1229, 0.3812, 0.9329], ["H", "2i", 0.1922, 0.0475, 0.2425], ["H", "2i", 0.3813, 0.8511, 0.611], ["H", "2i", 0.5074, 0.6404, 0.5351], ["Br", "2i", 0.4342, 0.7737, 0.9038]], "relaxed_in": "r²SCAN+rVV10", "starting_structure": "a measured one from the Crystallography Open Database"}, "ground_state": {"method": "r²SCAN+rVV10", "program": "dft", "energy_above_hull_meV_per_atom": 281, "magnetic_order": "antiferromagnetic"}, "notes_on_the_results": {"notes": ["The conductivity isn't settled, since the calculation gives its phonons a mean width of 45.6% of their frequencies, counting none as over 100%, which is too wide for the method, whose limit is 8%. That width may be the method's error, since the crystal has stiff bonds, with phonons up to 3216 cm⁻¹, and where such bonds swing, as in a molecular ion, this method can overstate four-phonon scattering. Without four-phonon scattering, whose calculated rates are unsure once they are so high, the mean width would be 3.9%. The fitted force constants give no imaginary phonon.", "Much of the heat would pass by tunnelling between modes, which this method overestimates in a crystal of weakly bound layers, chains or molecules. The solution itself came to 2.30 W/(m K), as a mean over directions. That and the figures below may be far off, and count as no values. In our tests, crystals that were too anharmonic mostly came out at 0.4 to 0.9 times their measured conductivities, but CuI at 4 times. The force constants were fitted to the forces in 70 randomly displaced supercells, with Born charges found by perturbation theory with PBEsol+U, on the crystal as relaxed in that, with a U of 7 eV on Cu.", "By direction, the solution came to 2.16 W/(m K) along a, 3.07 along b and 1.85 along c, and its principal values are 1.58, 1.89 and 3.42. The lowest lies 21° from the normal to a and b. The lowest isn't settled, since much of it is tunnelling between modes, which this method overestimates across weakly bound layers or chains. The middle principal value, 1.89, may be too high, since 95% of it is tunnelling between modes, which this method overestimates across weakly bound chains or molecules.", "The heat capacity is 1.66 MJ/(m³ K). In displacements as large as classical thermal motion's, the cubic forces are 12% of the harmonic ones. The strongest bonds set that figure, which says little of a loosely held atom. Over all the modes, most of which carry little heat, the phonons' widths are on average 45.6% of their frequencies, and would be 3.9% without four-phonon scattering. Four-phonon collisions make 68% of the scattering of those that carry the heat.", "Half of the heat is carried by phonons below 31 cm⁻¹, and nine tenths below 94, in a spectrum that reaches 3216 and whose widest gap runs from 1620 to 3038. Half is carried by free paths of over 1.9 nm, in modes that hold 0.78% of the heat capacity. Half is carried by phonons that are faster than 1.6 km/s, and half by those that live longer than 1.2 ps. These medians follow whichever modes still carry the heat, so more scattering can raise them.", "By frequency, in steps of 20 cm⁻¹ from zero, the shares of the heat are 15, 50, 15, 8, 5, 2 and 1%, with 5% above 140. By branch, counted from the lowest at each wavevector, the first 6 carry 20, 30, 15, 11, 6 and 3%, and the other 87 together 16%.", "These are the 8 modes with the largest shares of the heat on this mesh of 165 wavevectors, each with its number of equivalent wavevectors, its frequency, speed and lifetime, and their joint share: branch 2 at q = (1/11, 1/5, 0), ×2, 25 cm⁻¹, 2.4 km/s, 3.2 ps, 4.8%; branch 4 at q = (0, 0, 1/3), ×2, 35 cm⁻¹, 2.6 km/s, 1.9 ps, 4.4%; branch 3 at q = (0, 1/5, 0), ×2, 27 cm⁻¹, 2.6 km/s, 2.2 ps, 4.3%; branch 2 at q = (1/11, 0, 0), ×2, 12 cm⁻¹, 1.6 km/s, 6.4 ps, 3.8%; branch 2 at q = (0, 0, 1/3), ×2, 22 cm⁻¹, 2.6 km/s, 1.6 ps, 3.8%; branch 1 at q = (1/11, 0, 0), ×2, 11 cm⁻¹, 2.0 km/s, 3.5 ps, 3.3%; branch 2 at q = (0, 1/5, 0), ×2, 22 cm⁻¹, 2.5 km/s, 1.7 ps, 3.2%; branch 1 at q = (1/11, 0, 1/3), ×2, 20 cm⁻¹, 2.1 km/s, 2.3 ps, 2.6%. The modes nearest Γ also stand for the longer waves that the mesh misses, so their shares, and those of the lowest frequencies, depend on the mesh. The four-phonon rates are sampled at random, so the lifetime and share of a mode that is scattered mostly that way can be far off.", "It would be 17% higher without four-phonon scattering, the same with one isotope of each element, and the same by relaxation times, which treat every collision as resisting the flow. Tunnelling between modes gives 96% of it, or 2.2 W/(m K), which is left out of the shares of the heat above. In grains of 100 nm, whose walls scatter every phonon, it is 2.30 W/(m K), or 100% as much. That includes 2.2 W/(m K) of tunnelling, which was calculated again with the walls' scattering added to the modes' widths. Of the heat in those grains, tunnelling aside, half is carried below 31 cm⁻¹ and nine tenths below 95, and the lowest three branches carry 64%. Tunnelling isn't calculated again for the mean values without four-phonon scattering and with one isotope of each element, but is held at 2.2 W/(m K).", "By the fitted force constants, the lowest optical mode at Γ is 37 cm⁻¹, with 30% of its kinetic energy on C (22% on C5), 28% on Cu, 14% on O, 11% on Br and 10% on N; and the lowest mode of the waves that double the cell, at q = (0, 0, 1/2), is 14 cm⁻¹, moving the atoms mostly along a, with 45% of its kinetic energy on Br, 25% on Cu, 17% on C and 10% on N. Under 40 cm⁻¹ the fit can be off by tens of cm⁻¹, and can hide a weak instability. A mode can be low because its atoms are heavy, so these shares needn't show which atom is held most loosely.", "At 300 K its phonons are strongly damped. Heat then also shifts their frequencies, which is left out, and can change the value by a third or more. The widths and the four-phonon share may be too high, and the conductivity too low, since the crystal has stiff bonds, with phonons up to 3216 cm⁻¹, and where such bonds swing, as in a molecular ion, this method can overstate four-phonon scattering. Hydrogen's zero-point motion is large, and its effect on the force constants is left out. In our test, r²SCAN gave LiH 1.5 times its measured conductivity, and NaH 3 times a pressed pellet's.", "In its harmonic spectrum, by frozen waves, a mode at Γ or on the zone's boundary is too soft, beside the calculation's noise, to be sure of its frequency or that it's real."]}, "run_times": {"this_property": ["Drawing of randomly displaced supercells: 12 s on 4 vCPUs (AMD EPYC).", "r²SCAN+rVV10 single point, 74 runs (spin-polarised): from 22 s (248 atoms, 2 k-points) to 4.2 min (310 atoms, 3 k-points) on 16 vCPUs, summing to 83 min.", "PBEsol+U single point, 2 runs (62 atoms, 18 k-points, spin-polarised): 13 to 18 s each on 16 vCPUs (Intel Xeon).", "PBEsol+U search for the lowest filling of the orbitals (62 atoms, 4 k-points, spin-polarised, light settings): 9 s on 4 vCPUs (AMD EPYC).", "PBEsol+U relaxation, 3 runs (62 atoms, spin-polarised): from 21 s (32 k-points, 2 steps) to 79 s (32 k-points, 18 steps) on 16 vCPUs (AMD EPYC), summing to 2.2 min.", "PBEsol+U single point with band energies, 2 runs (62 atoms, 60 k-points, spin-polarised): 35 s (bands at 38 k-points) and 45 s (bands at 65 k-points) on 16 vCPUs (AMD EPYC).", "PBEsol+U DFPT permittivity and Born charges with their ground state (62 atoms, 48 k-points, further k-points of its own for the field's response, spin-polarised): 4.0 min on 16 vCPUs (AMD EPYC).", "phono3py and FourPhonon, phonon Boltzmann transport with three-phonon scattering and randomly sampled four-phonon processes, after a fit of force constants to given forces (31 atoms, 165 three-phonon q-points): 32 min on 32 vCPUs (AMD EPYC).", "Together these used 41 vCPU-hours."]}}